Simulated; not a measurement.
{"material": "amorphous Si₀.₉Er₀.₁O₁.₆₇N₀.₁₉ on GaN", "family": "amorphous insulators on GaN and silicon carbide", "design": {"channel": "GaN", "host": "Si", "guest": "Er", "share": 0.1, "nitrogen": 0.1}, "what": "one cell of amorphous Si₀.₉Er₀.₁O₁.₆₇N₀.₁₉", "formula": "Er4N8O66Si36", "method": "Quenched from the melt with the learned potential PET-MAD, which also gave the vibrations, and relaxed with its cell in r²SCAN (our DFT code). The gap with vibrations is from one snapshot, so its difference from the gap at rest is noisy. A gap is at Γ. It passes over one filled level for every 20 anions, and up to as many empty ones that are spread over fewer than ten atoms. The optical permittivity is from r²SCAN in VASP.", "check_against_measurements": {"summary": "Barriers for holes were compared with 18 photoemission values from three groups, mostly of simple oxides on GaN. A change of insulator within one group's values was 0.63 eV off, against 1.03 eV for predicting no change, but among the metal oxides alone it was hardly better than predicting no change. Barriers for electrons failed the same check (1.6 eV off, no better than no change), and oxynitrides, the interface's own dipole and the other properties are unchecked.", "properties": {"barrier for holes": {"bar": "missed, with an error in a change of 0.63 eV, where 0.5 was allowed and predicting no change gives 1.03", "least_change_taken_as_resolved": "0.65 eV"}}, "failed": {"barrier for electrons": "an error in a change of 1.63 eV, against a bar of 0.50 and 1.60 for predicting no change"}}, "known_limit": "Against 12 measured cases on GaN and SiC, ten of this method's conduction edges were within about 0.8 eV, as often high as low. MgO's was about 3 eV too low, and that of an oxide of Al and Ti 1.5 eV too high. So a change in the barrier for electrons between insulators was no better than predicting none. Where our DFT code holds a lanthanide's 4f shell in the core, it uses pslibrary's PAW files with an added f projector. That projector was set by agreement with VASP, so a repeat in VASP isn't wholly independent.", "caveats": ["The learned potential treated Er as Y. DFT has Er with its 4f shell in the core, so the edges leave out any 4f levels.", "By our own rule, a cell is partly crystallised if its cations' strongest Bragg peak is over half a perfect crystal's. Glassy ones have 0.15 to 0.4 of it, and some lie between.", "The hybrid's gaps of these glasses can miss those of real films by about 2 eV either way. Silica's is 9.9 eV against a measured 8.9 (Afanas'ev and Stesmans, 2000), and MgO's barriers on GaN are 2.3 eV for holes and 0.1 for electrons, against a measured 1.2 and 2.8 (Supardan and colleagues, 2019)."], "quench_ps": 13.8, "partly_crystallised": false, "density_g_cm3": 2.893, "optical_permittivity_zz": 2.428, "gap_ev": {"r2scan": 4.955, "hse06": 5.922, "dielectric_dependent_pbe0": 8.185, "dielectric_dependent_pbe0_with_vibrations": 7.748}, "cations": {"Er": {"anions_around": 5.75, "median_bond_angstrom": 2.293}, "Si": {"anions_around": 4.0, "median_bond_angstrom": 1.628}}, "largest_force_left_ev_angstrom": 0.034, "structure_from_learned_potential": {"lattice_angstrom": [[11.769, 0.0, 0.0], [0.0, 11.769, 0.0], [0.0, 0.0, 11.769]], "sites_fractional": [["O", 0.5003, 0.7714, 0.2628], ["O", 0.5111, 0.2131, 0.9777], ["O", 0.9044, 0.4348, 0.82], ["O", 0.4246, 0.0355, 0.4286], ["Si", 0.2245, 0.5079, 0.7576], ["Si", 0.0036, 0.9276, 0.5792], ["Si", 0.1546, 0.8245, 0.4172], ["Si", 0.7755, 0.3443, 0.3096], ["O", 0.3329, 0.4113, 0.3332], ["O", 0.1651, 0.5631, 0.3938], ["N", 0.2606, 0.822, 0.0003], ["Si", 0.5788, 0.5971, 0.0026], ["O", 0.724, 0.8094, 0.6407], ["N", 0.0251, 0.3863, 0.0158], ["O", 0.0361, 0.2603, 0.7608], ["Si", 0.7835, 0.7511, 0.1111], ["Si", 0.5678, 0.3095, 0.465], ["O", 0.3076, 0.648, 0.2218], ["O", 0.1122, 0.5773, 0.1698], ["Si", 0.5621, 0.8249, 0.3745], ["O", 0.0378, 0.8822, 0.4543], ["Si", 0.9958, 0.0705, 0.0209], ["O", 0.428, 0.7929, 0.8538], ["Si", 0.5357, 0.1038, 0.8974], ["O", 0.468, 0.6425, 0.0767], ["O", 0.4129, 0.6778, 0.6797], ["Si", 0.3074, 0.3168, 0.2281], ["O", 0.8527, 0.2422, 0.2453], ["O", 0.7759, 0.221, 0.0332], ["O", 0.8883, 0.3534, 0.6196], ["O", 0.5231, 0.141, 0.7599], ["N", 0.2372, 0.9472, 0.8304], ["O", 0.8242, 0.6505, 0.5733], ["Si", 0.9199, 0.3185, 0.4919], ["O", 0.4499, 0.238, 0.4772], ["O", 0.912, 0.0609, 0.1289], ["N", 0.3189, 0.5664, 0.8539], ["O", 0.684, 0.6727, 0.0487], ["O", 0.9091, 0.0891, 0.9141], ["Si", 0.1505, 0.8814, 0.9283], ["Si", 0.7199, 0.9705, 0.262], ["Si", 0.7881, 0.1549, 0.9078], ["O", 0.6795, 0.7596, 0.4136], ["Si", 0.4263, 0.6601, 0.8156], ["O", 0.7367, 0.8635, 0.178], ["O", 0.1996, 0.5607, 0.6332], ["O", 0.4991, 0.5533, 0.2842], ["O", 0.6082, 0.9489, 0.3379], ["Si", 0.9969, 0.4785, 0.9121], ["O", 0.9556, 0.8264, 0.6559], ["Si", 0.5369, 0.2657, 0.7078], ["Si", 0.1747, 0.2616, 0.7708], ["Si", 0.4276, 0.4945, 0.3883], ["O", 0.3301, 0.9649, 0.6207], ["O", 0.2365, 0.3737, 0.7212], ["O", 0.4267, 0.3559, 0.1494], ["O", 0.615, 0.2826, 0.5986], ["Si", 0.2302, 0.6086, 0.5091], ["Er", 0.6001, 0.3205, 0.1417], ["O", 0.3664, 0.1936, 0.2716], ["Si", 0.7015, 0.7114, 0.5407], ["Si", 0.1313, 0.2949, 0.0238], ["O", 0.8667, 0.4057, 0.397], ["Si", 0.1248, 0.2152, 0.3907], ["O", 0.1916, 0.7403, 0.5203], ["O", 0.1698, 0.281, 0.2799], ["O", 0.8549, 0.6721, 0.1933], ["Si", 0.8457, 0.748, 0.6744], ["O", 0.8279, 0.0055, 0.3416], ["N", 0.963, 0.5982, 0.9817], ["O", 0.2373, 0.1636, 0.4544], ["Si", 0.9317, 0.7219, 0.9193], ["Si", 0.445, 0.6568, 0.2113], ["O", 0.9096, 0.021, 0.5492], ["O", 0.8048, 0.2392, 0.7992], ["Er", 0.1831, 0.6432, 0.9973], ["O", 0.6979, 0.0859, 0.1851], ["N", 0.6482, 0.295, 0.3493], ["O", 0.5792, 0.4595, 0.0153], ["O", 0.4799, 0.3611, 0.7778], ["Si", 0.9057, 0.0824, 0.4251], ["Si", 0.3543, 0.8931, 0.908], ["Si", 0.9093, 0.3182, 0.7495], ["Er", 0.4039, 0.3702, 0.9572], ["Si", 0.3686, 0.929, 0.4925], ["Si", 0.1796, 0.6323, 0.2735], ["O", 0.8506, 0.2024, 0.4646], ["O", 0.1113, 0.519, 0.839], ["O", 0.7584, 0.4265, 0.1996], ["O", 0.1077, 0.9843, 0.6454], ["Si", 0.2287, 0.012, 0.702], ["O", 0.0314, 0.112, 0.3719], ["N", 0.467, 0.8197, 0.4889], ["Si", 0.8141, 0.153, 0.151], ["O", 0.1345, 0.7602, 0.2986], ["N", 0.3708, 0.5989, 0.4741], ["O", 0.6741, 0.0775, 0.9], ["O", 0.4493, 0.9981, 0.9244], ["O", 0.2588, 0.911, 0.4102], ["Er", 0.9296, 0.5152, 0.1557], ["O", 0.2409, 0.3384, 0.0978], ["O", 0.064, 0.7737, 0.8926], ["O", 0.0647, 0.9576, 0.0007], ["O", 0.5893, 0.6367, 0.5634], ["Si", 0.4601, 0.6846, 0.5527], ["O", 0.0865, 0.168, 0.0495], ["O", 0.5201, 0.4382, 0.4713], ["Si", 0.3669, 0.1572, 0.404], ["O", 0.2332, 0.1503, 0.7175], ["O", 0.8602, 0.8021, 0.0047], ["O", 0.0556, 0.3022, 0.4766], ["O", 0.2102, 0.2757, 0.9053], ["O", 0.547, 0.617, 0.8688], ["O", 0.8605, 0.7038, 0.8023]]}, "structure_after_r2scan": {"lattice_angstrom": [[11.643, -0.419, 0.097], [-0.419, 12.145, -0.263], [0.097, -0.263, 11.58]], "sites_fractional": [["O", 0.5262, 0.7573, 0.2651], ["O", 0.5203, 0.2182, 0.9759], ["O", 0.8979, 0.4085, 0.8363], ["O", 0.4207, 0.036, 0.4224], ["Si", 0.2194, 0.506, 0.7482], ["Si", 0.9949, 0.9326, 0.5934], ["Si", 0.1443, 0.8151, 0.4329], ["Si", 0.7813, 0.3464, 0.3102], ["O", 0.3254, 0.4042, 0.3378], ["O", 0.1564, 0.5614, 0.3843], ["N", 0.2535, 0.8285, 0.9993], ["Si", 0.5708, 0.5947, 0.9997], ["O", 0.7098, 0.7998, 0.6684], ["N", 0.0346, 0.3941, 0.0271], ["O", 0.0419, 0.2547, 0.7608], ["Si", 0.7837, 0.7479, 0.1121], ["Si", 0.5679, 0.3197, 0.4685], ["O", 0.3157, 0.6657, 0.2446], ["O", 0.1227, 0.5903, 0.1567], ["Si", 0.5659, 0.8354, 0.3764], ["O", 0.0257, 0.8605, 0.4782], ["Si", 0.9966, 0.0703, 0.0077], ["O", 0.4331, 0.7989, 0.8655], ["Si", 0.5352, 0.1091, 0.8912], ["O", 0.4577, 0.6283, 0.0792], ["O", 0.4238, 0.6955, 0.6782], ["Si", 0.312, 0.3053, 0.2321], ["O", 0.8483, 0.245, 0.2431], ["O", 0.7845, 0.2145, 0.0249], ["O", 0.9024, 0.3486, 0.6229], ["O", 0.5283, 0.1483, 0.754], ["N", 0.2367, 0.9418, 0.8265], ["O", 0.8248, 0.6796, 0.5607], ["Si", 0.9278, 0.3107, 0.4913], ["O", 0.4549, 0.234, 0.4914], ["O", 0.9224, 0.0754, 0.1261], ["N", 0.3095, 0.5824, 0.8414], ["O", 0.6781, 0.6691, 0.0526], ["O", 0.9024, 0.0723, 0.905], ["Si", 0.1456, 0.88, 0.927], ["Si", 0.7197, 0.9698, 0.2528], ["Si", 0.7894, 0.1418, 0.8987], ["O", 0.6891, 0.8033, 0.4285], ["Si", 0.4268, 0.6715, 0.8142], ["O", 0.7409, 0.8608, 0.1737], ["O", 0.1833, 0.552, 0.6254], ["O", 0.4945, 0.5473, 0.2844], ["O", 0.6005, 0.9539, 0.3248], ["Si", 0.9963, 0.4683, 0.9179], ["O", 0.9377, 0.8522, 0.6884], ["Si", 0.5323, 0.2698, 0.705], ["Si", 0.1824, 0.2675, 0.7668], ["Si", 0.4227, 0.4915, 0.3925], ["O", 0.3359, 0.9787, 0.6246], ["O", 0.2364, 0.3766, 0.7052], ["O", 0.4367, 0.3451, 0.1554], ["O", 0.6194, 0.3054, 0.603], ["Si", 0.2213, 0.6038, 0.5049], ["Er", 0.6105, 0.3325, 0.134], ["O", 0.3748, 0.1935, 0.2778], ["Si", 0.6997, 0.7312, 0.5408], ["Si", 0.1342, 0.3034, 0.0221], ["O", 0.8771, 0.3972, 0.4043], ["Si", 0.1295, 0.203, 0.3925], ["O", 0.1908, 0.7319, 0.5252], ["O", 0.1749, 0.2541, 0.2741], ["O", 0.8536, 0.6757, 0.1935], ["Si", 0.838, 0.7533, 0.6856], ["O", 0.8251, 0.0038, 0.3392], ["N", 0.9599, 0.59, 0.9791], ["O", 0.2393, 0.1617, 0.4606], ["Si", 0.9304, 0.706, 0.916], ["Si", 0.4497, 0.6503, 0.2183], ["O", 0.9051, 0.0166, 0.5529], ["O", 0.8103, 0.2156, 0.7864], ["Er", 0.1812, 0.6492, 0.9816], ["O", 0.7039, 0.0755, 0.1738], ["N", 0.6472, 0.306, 0.3481], ["O", 0.5755, 0.4617, 0.0099], ["O", 0.466, 0.3516, 0.7831], ["Si", 0.9039, 0.0762, 0.4301], ["Si", 0.3518, 0.8958, 0.9068], ["Si", 0.9149, 0.3041, 0.7495], ["Er", 0.4057, 0.3572, 0.9668], ["Si", 0.3662, 0.934, 0.4936], ["Si", 0.1811, 0.6396, 0.2728], ["O", 0.8541, 0.194, 0.4664], ["O", 0.1049, 0.5085, 0.8327], ["O", 0.774, 0.4282, 0.2019], ["O", 0.1075, 0.9961, 0.6478], ["Si", 0.2313, 0.0185, 0.7079], ["O", 0.0334, 0.0986, 0.3775], ["N", 0.4594, 0.8272, 0.4842], ["Si", 0.8177, 0.1537, 0.1443], ["O", 0.1239, 0.7541, 0.3083], ["N", 0.3647, 0.5963, 0.4754], ["O", 0.6671, 0.0709, 0.8935], ["O", 0.4427, 0.0077, 0.9201], ["O", 0.2462, 0.9092, 0.4253], ["Er", 0.935, 0.5309, 0.159], ["O", 0.2482, 0.3325, 0.1021], ["O", 0.0628, 0.7653, 0.8898], ["O", 0.0591, 0.959, 0.9923], ["O", 0.584, 0.6509, 0.5325], ["Si", 0.4551, 0.6948, 0.5443], ["O", 0.0898, 0.1737, 0.0152], ["O", 0.5112, 0.4379, 0.4746], ["Si", 0.3702, 0.1547, 0.4087], ["O", 0.2417, 0.154, 0.7328], ["O", 0.8628, 0.7887, 0.0008], ["O", 0.0636, 0.2955, 0.4719], ["O", 0.2188, 0.3036, 0.901], ["O", 0.5412, 0.6221, 0.8675], ["O", 0.861, 0.6831, 0.7957]]}, "run_times": ["r²SCAN and HSE06 on the channel's crystal in our DFT code (4 atoms): 11 s on 16 vCPUs (Intel Xeon).", "melt, quench and vibrations of the glass with PET-MAD, 6 runs (114 atoms): 1,240 to 2,476 s each on 4 vCPUs (AMD EPYC, Intel Xeon).", "r²SCAN relaxation of the glass in our DFT code, 6 runs (114 atoms): 163 to 349 s each on 16 vCPUs (AMD EPYC, Intel Xeon).", "levels of the glass in our DFT code, once with HSE06 and twice with dielectric-dependent PBE0, 6 runs (114 atoms): 225 to 334 s each on 16 vCPUs (AMD EPYC, Intel Xeon).", "melt and quench of the insulator on the channel with PET-MAD, 10 runs (297 atoms): 1,537 to 3,090 s each on 16 vCPUs (AMD EPYC).", "r²SCAN relaxation of the stack in our DFT code, 10 runs (387 atoms): 338 to 2,160 s each on 16 vCPUs (AMD EPYC, Intel Xeon)."]}